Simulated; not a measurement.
{"formula": "CdSiAs2", "space_group": "I-42d", "property": "relaxed structure and ground state", "method": {"name": "r²SCAN", "program": "dft", "in_general": "The crystal is relaxed with density functional theory in a plane-wave PAW code, using r²SCAN, a meta-GGA functional, with spin. DFT starts from a learned potential's guess (PET-MAD or PET-OMat) where that lies near the starting structure, and from the starting structure too where the guess goes far. A few collinear magnetic orders are tried wherever a moment survives, and the relaxation keeps the starting symmetry unless such an order lowers it. All this is at 0 K, for perfectly ordered crystals, without zero-point energy, spin–orbit coupling, a Hubbard U or long-range dispersion forces."}, "structure": {"cell": {"a": 5.918, "c": 10.937}, "sites": [["Cd", "4a", 0, 0, 0], ["Si", "4b", 0, 0, 0.5], ["As", "8d", 0.2905, 0.25, 0.125]], "relaxed_in": "r²SCAN", "starting_structure": "a calculated one from the Materials Project", "before_relaxation": {"space_group": "I-42d", "cell": {"a": 5.915, "c": 10.983}, "sites": [["Cd", "4a", 0, 0, 0], ["Si", "4b", 0, 0, 0.5], ["As", "8d", 0.2907, 0.25, 0.125]]}}, "values": {"volume_Å3_per_atom": 23.94, "density_g_per_cm3": 5.03, "formation_energy_eV_per_atom": -0.204, "cohesive_energy_eV_per_atom": 3.07, "band_gap_eV": 1.09, "least_direct_gap_eV": 1.09, "magnetic_order": "none"}, "notes_on_the_results": {"notes": ["Relaxed CdSiAs₂: space group I-42d, 8 atoms in the primitive cell, 23.94 Å³ per atom, 5.03 g/cm³", "Neighbours: Cd has 4 As at 2.65 Å [CdAs₄ tetrahedron, angles 105 to 118°]. Si has 4 As at 2.37 Å [SiAs₄ tetrahedron]. As has 2 Si at 2.37 Å (117° apart) and 2 Cd at 2.65 Å.", "Formation energy: −0.204 eV per atom, from hcp Cd (space group P6_3/mmc), Si (space group Fd-3m) and black As (space group Cmce, not its usual form).", "Magnetism: no moments survive from a start with parallel spins.", "Band gap (r²SCAN): 1.09 eV, direct, at Γ."]}, "run_times": {"this_calculation": ["r²SCAN single point, 2 runs (8 atoms): 17 s (200 k-points) and 18 s (75 k-points, spin-polarised) on 4 vCPUs (Intel Xeon).", "r²SCAN relaxation (8 atoms, 75 k-points, 5 steps): 21 s on 4 vCPUs (Intel Xeon).", "r²SCAN single point with band energies, 2 runs (8 atoms, 75 k-points): 10 s (bands at 14 k-points) and 20 s (bands at 49 k-points) on 4 vCPUs (Intel Xeon).", "Together these used 5.7 vCPU-minutes."]}}